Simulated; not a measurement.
{"formula": "BaAgAuGeSe4", "space_group": "C2", "property": "Mössbauer parameters", "of": {"nucleus": "197Au"}, "method": {"name": "r²SCAN+rVV10", "program": "dft", "known_error": "Those of linear gold(I) were 11 to 38% too small, and those of square-planar gold(III) up to 1.9 mm/s off, most of all where the measured one is near zero."}, "notes": ["Spin–orbit coupling is left out, which can move the gradients at and beside Au. In our tests it moved some heavy elements' by next to nothing, and Bi's in Bi₂Se₃ by over half.", "The remaining notes are on the crystal's structure and ground state.", "r²SCAN+rVV10 puts Cu's and Ag's filled d levels too high, so such a compound's gap is typically 0.6 to 1.1 eV too narrow, and can close."], "values": {"sites": {"Au": {"isomer_shift_mm_per_s": null, "quadrupole_splitting_mm_per_s": -3.81, "Vzz_1e21_V_per_m2": -35.8, "asymmetry": 0.15, "Vzz_axis": "towards a neighbouring Se"}}}, "structure": {"cell": {"a": 9.983, "b": 8.336, "c": 6.89, "beta": 131.18}, "sites": [["Ag", "2a", 0, 0, 0], ["Ba", "2b", 0, 0.6793, 0.5], ["Au", "2a", 0, 0.3456, 0], ["Ge", "2b", 0, 0.175, 0.5], ["Se", "4c", 0.1827, 0.3394, 0.8778], ["Se", "4c", 0.1869, 0.0111, 0.4899]], "relaxed_in": "r²SCAN+rVV10", "starting_structure": "a calculated one from the Open Quantum Materials Database"}, "ground_state": {"method": "r²SCAN+rVV10", "program": "dft", "energy_above_hull_meV_per_atom": 9, "magnetic_order": "none"}, "notes_on_the_results": {"notes": ["The parameters are for atoms at rest. Velocities are for the γ ray of 77.3 keV. The splitting has the sign of eQVzz, for the ground level's tabulated quadrupole moment Q of +547 mb (Stone, IAEA, INDC(NDS)-0833, 2021).", "At Au the isomer shift comes out as +1.22 mm/s.", "By Löwdin's projections in the DFT code, Au's d orbitals hold 9.72 electrons, and dxy + dx²−y² − (dxz + dyz)/2 − dz² is +0.17, with z along the axis of Vzz. These counts move charge from anions to cations, so they compare only between sites with like neighbours, and to about 0.03 electron. A positive imbalance makes Vzz more positive, but uneven p orbitals, which aren't counted, often outweigh it.", "The isomer shift is against a source in Pt, from the density at the nucleus by a straight line that is fitted to the measured shifts of 12 sites. It misses those by nearly a fifth of their range, so the shift isn't given as a value."]}, "run_times": {"this_property": ["r²SCAN+rVV10 single point with electric field gradients (8 atoms, 180 k-points): 34 s on 4 vCPUs (Intel Xeon).", "r²SCAN+rVV10 single point (8 atoms, 180 k-points): 57 s on 4 vCPUs (AMD EPYC).", "Together these used 6.1 vCPU-minutes."]}}